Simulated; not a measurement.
{"formula": "AgGaAl4S8", "space_group": "P-42m", "property": "Seebeck coefficient against doping and temperature", "of": {"carriers": "holes"}, "method": {"name": "Boltzmann equation at a constant relaxation time, on r²SCAN's bands with spin–orbit coupling", "program": "The DFT code and BoltzTraP2 26.3.1", "known_error": "In our only tests with gaps over 1 eV in r²SCAN, on three oxides and TiCoSb, whose gaps reach 2.2 eV, it fell short of all 14 measured coefficients, typically by a third. Our checks add no k-points between the lines that a note describes, so a value can occasionally be off by several times what they show, above all where many bands cross near an edge, as in a supercell."}, "notes": ["Each mass is that of one parabolic band with as many holes and the same conductivity or Seebeck coefficient.", "While one sign of carrier conducts, the coefficient depends on how the relaxation time changes with energy, and not on its length. The second set of values has scattering in proportion to the density of states, which in doped crystals missed measurements by more, nearly always falling short, and sometimes had the wrong sign.", "The highest power factor is sought among the dopings of 10¹⁷ to 10²¹ per cm³ that give the coefficient the carriers' own sign, and leave the Fermi level within 0.5 eV of the gap.", "Doping only moves the Fermi level in the static crystal's bands, which is crude at 10²¹ per cm³. Phonon drag and polarons are left out, and whether the crystal can be so doped or so heated isn't calculated.", "The remaining notes are on the crystal's structure and ground state.", "r²SCAN puts Cu's and Ag's filled d levels too high, so such a compound's gap is typically 0.6 to 1.1 eV too narrow, and can close."], "caution": "Some of these results are doubtful; see the notes after them.", "values": {"net_doping_per_cm3": [1e+18, 1e+19, 1e+20, 1e+21], "seebeck_coefficient_microvolt_per_K": {"300 K": [654, 456, 260, 77], "600 K": [719, 520, 322, 128], "900 K": [753, 554, 356, 159]}, "seebeck_coefficient_with_scattering_by_density_of_states_microvolt_per_K": {"300 K": [628, 430, 239, 63], "600 K": [696, 498, 300, 105], "900 K": [730, 532, 334, 137]}, "seebeck_coefficient_by_axis_microvolt_per_K": {"a": {"300 K": [654, 456, 260, 77], "600 K": [719, 520, 322, 128], "900 K": [752, 554, 356, 158]}, "c": {"300 K": [null, null, null, null], "600 K": [null, null, null, null], "900 K": [null, null, null, 337]}}, "conductivity_over_relaxation_time_1e18_per_ohm_m_s": {"300 K": [0.018, 0.18, 1.8, 19], "600 K": [0.018, 0.18, 1.8, 18], "900 K": [0.017, 0.17, 1.7, 16]}, "conductivity_over_relaxation_time_by_axis_1e18_per_ohm_m_s": {"a": {"300 K": [0.027, 0.27, 2.7, 28], "600 K": [0.027, 0.27, 2.7, 26], "900 K": [0.026, 0.26, 2.6, 24]}, "c": {"300 K": [null, null, null, null], "600 K": [null, null, null, null], "900 K": [null, null, null, 0.064]}}, "fermi_level_below_the_valence_band_top_eV": {"300 K": [-0.13, -0.07, -0.01, 0.11], "600 K": [-0.31, -0.19, -0.07, 0.09], "900 K": [-0.51, -0.33, -0.15, 0.06]}, "conductivity_mass_in_electron_masses": {"300 K": [1.6, 1.6, 1.6, 1.5], "600 K": [1.6, 1.6, 1.6, 1.6], "900 K": [1.6, 1.6, 1.7, 1.7]}, "seebeck_mass_in_electron_masses": {"300 K": [3.5, 3.5, 3.4, 2.7], "600 K": [2.9, 2.9, 2.8, 2.5], "900 K": [2.5, 2.5, 2.5, 2.2]}, "highest_power_factor_over_relaxation_time_1e10_W_per_m_K2_s": {"300 K": 16, "600 K": 31, "900 K": 42}, "doping_at_that_power_factor_per_cm3": {"300 K": 3e+20, "600 K": 6e+20, "900 K": 8e+20}, "seebeck_coefficient_at_that_power_factor_microvolt_per_K": {"300 K": 161, "600 K": 169, "900 K": 178}, "gap_of_these_bands_eV": 2.3}, "structure": {"cell": {"a": 5.198, "c": 11.251}, "sites": [["Ag", "1a", 0, 0, 0], ["Ga", "1b", 0.5, 0.5, 0.5], ["Al", "4m", 0, 0.5, 0.2605], ["S", "4n", 0.2408, 0.2408, 0.3871], ["S", "4n", 0.2595, 0.2595, 0.8501]], "relaxed_in": "r²SCAN", "starting_structure": "a calculated one, made by putting other elements into a structure from the Materials Project or the Crystallography Open Database and relaxing it with the learned potential PET-OMat"}, "ground_state": {"method": "r²SCAN", "program": "dft", "energy_above_hull_meV_per_atom": 16, "magnetic_order": "none"}, "notes_on_the_results": {"notes": ["The bands have a gap of 2.30 eV, against a gap of 2.32 eV without spin–orbit coupling.", "Within 0.3 eV of their top, the valence bands have maxima at M (one valley), at M (one valley, 0.03 eV lower) and at Γ (one valley, 0.29 eV lower). Valleys with a barrier of under 15 meV between them count as one. Where two bands cross, the interpolation can make the crossing look like a valley.", "The sums count the calculated bands' states within 1.2 eV of the band edges, with BoltzTraP2's limit on the Fermi function's argument (fd._FD_XMAX) set to 60. For the second set, our script finds the mean squared velocity at each energy in bins of 0.005 meV, on up to eight randomly shifted k-meshes.", "BoltzTraP2 interpolated the bands from 576 k-points that symmetry leaves distinct, and misses further points near the edges by about 1 meV. The crystal's lattice planes lie up to 11.3 Å apart, so each k-point near a band edge was put on a line of 16 across the zone, at right angles to those planes. As a check, the sums were repeated with lines of half as many, and with a Fourier series that is smoother from one line to the next, each time with other random shifts. That changes the given tables of Seebeck coefficients and conductivities by 5% or less, with a coefficient's size taken as at least 86 μV/K and at most 500. Any that it changes by over 5%, or doesn't give, is null, as is an axis's coefficient wherever its conductivity is. So is any mass or power factor that rests on one, or itself changes by over 10%, or whose best doping isn't settled.", "The values without an axis are for grains of all orientations side by side. It can conduct under 5% as well along c as it does at best, so the coefficient there is of little use."]}, "run_times": {"this_property": ["r²SCAN+SOC single point with band energies, 3 runs (14 atoms, 32 k-points): from 9 s (bands at 24 k-points) to 85 s (bands at 122 k-points) on 16 vCPUs, summing to 2.5 min.", "r²SCAN+SOC single point with band energies, 2 runs (14 atoms, 32 k-points): 2.6 min (bands at 187 k-points) and 4.3 min (bands at 188 k-points) on 16 vCPUs (Intel Xeon).", "BoltzTraP2, band interpolation and Boltzmann transport, 3 runs (14 atoms, 20 bands): from 17 s (304 irreducible k-points) to 21 s (576 irreducible k-points) on 4 vCPUs (AMD EPYC), summing to 56 s.", "BoltzTraP2, band interpolation and search for valleys (14 atoms, 20 bands, 207 irreducible k-points): 3 s on 4 vCPUs (AMD EPYC).", "Together these used 2.6 vCPU-hours."]}}